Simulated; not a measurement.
{"fragment": "CH3N(CH3)NH", "formula": "C2H7N2", "face": "Pt(111)", "about": "Part of a network of reactions for the thermal atomic layer deposition of Pt on itself. The slab was cut from the crystal at rev-vdW-DF2's lattice (a = 3.954 Å), and is 6.8 Å thick, with its lowest 50% of atoms held. In rev-vdW-DF2's tests of this slab with Cl, CO and an adatom, a finer k-mesh than the energies' moved an energy of adsorption by up to 0.02 eV (1.5%), a wider cell (where the site was the same) by 0.03 eV (1.7%), and more held layers by 0.04 eV (2.7%), where the percentages are of those energies' mean size.", "method": "Plane-wave PAW DFT. rev-vdW-DF2 made the structures and vibrations, from starts that learned potentials proposed, and r²SCAN+rVV10, optB88-vdW and RPBE are single points on those structures. optB88-vdW is close kin to rev-vdW-DF2, so their agreement shows little, and RPBE has no dispersion, so it binds large fragments too weakly. A star marks what is adsorbed. Each fragment is alone in its cell on a clean face, where a film that grows is crowded and rough. Energies are electronic, with no zero-point energy unless they say so. The slab is Pt76, with its lowest 38 atoms held, in a cell of 1.29 nm² by 25 Å, with a dipole correction. Its k-mesh is 2×2 shifted for structures and 3×3 shifted for energies, which are extrapolated from a Gaussian smearing of 0.2 eV. Each energy had a search for lower electronic states. rev-vdW-DF2's also tested for a magnet, and the other methods have spin only where it found one. Free molecules and solids were relaxed in rev-vdW-DF2 too, in cells and meshes of their own, and each method has one cutoff for them and the slab. Atoms count as bonded within 1.22 times the sum of their covalent radii plus 0.1 Å, and hollows of different stacking aren't told apart. Wavenumbers are with the slab held still, so by the reduced mass the stretch of a bond to one of its atoms is too low, by up to about half where that atom is much the lighter.", "search": "The learned potential PET-MAD relaxed 112 starts, which were made by docking it at random sites. It then tried 64 changes to the lowest. Another learned potential relaxed 144 more starts. DFT relaxed 2 of the proposed structures.", "known_errors": ["Against 9 binding energies of H, O and small molecules on Ru, Rh and Ir, derived from measurements, the mean absolute error was 0.33 eV (29% of the mean size) in rev-vdW-DF2, 0.49 (43%) in r²SCAN+rVV10, 0.33 (29%) in optB88-vdW and 0.29 (25%) in RPBE. In rev-vdW-DF2, all of them were too strong. RPBE's error is mostly that of NH₃ and two alkanes, which it binds too weakly or not at all. In rev-vdW-DF2, 7 differences between them of over 0.2 eV (0.61 on average) were 25% off, and 100% had the right sign. So rev-vdW-DF2 missed our pass mark (0.2 eV and 25%, with differences under 50% off and 85% right in sign). Trends between faces are barely tested. No measured case had a halogen, a precursor or a large ligand, or was on Mo or a compound.", "A random 75 early fragments were searched again, about three times as hard and from another seed. In rev-vdW-DF2 that found a state over 0.1 eV lower (3% of a mean formation energy) in 6 of them, by at most 0.8 eV. The larger ones among them had had about 50 to 65 starts on PET-MAD, where later ones have 112."], "formation_energy_eV": {"reaction": "2 CH4(g) + 2 NH3(g) → CH3N(CH3)NH* + 3.5 H2(g)", "rev-vdW-DF2": 2.1, "r²SCAN+rVV10": 2.09, "optB88-vdW": 2.11, "RPBE": 4.04, "range": "1.95 eV, 75% of their mean size (0.02 eV without RPBE)", "signs": "agree"}, "in_rev-vdW-DF2": {"bonded": "N to 1 Pt; N to 2 Pt", "bonds_to_the_slab_Å": {"N5–Pt(s)": [2.17], "N10–Pt(s)": [2.09, 2.1]}, "own_bonds_Å": {"C1–N5": 1.49, "N5–C6": 1.49, "N5–N10": 1.46}, "bader_charge_e": -0.01, "bader_charges_e": {"C1": 0.27, "N5": -0.6, "C6": 0.27, "N10": -0.6}, "work_function_eV": {"clean": 5.95, "with_it": 4.72}, "d_band_centre_of_the_bonded_atoms_when_clean_eV": -2.18, "largest_move_of_a_slab_atom_Å": 0.21, "wavenumbers_cm-1": "122 137 181 237 250 281 283 392 466 554 570 763 774 891 964 1070 1134 1142 1177 1290 1368 1394 1402 1407 1426 1430 2901 2905 2979 2980 3043 3048 3259", "poses_and_their_eV_above_it_on_the_structures_mesh": [["N to 1 Pt; N to 2 Pt", 0.0], ["N to 1 Pt (×2)", 0.31]], "structure_Å": "C1 0.00 0.00 2.84; H2 -0.63 0.86 3.11; H3 0.34 -0.53 3.74; H4 0.86 0.35 2.25; N5 -0.82 -0.92 2.01; C6 -1.93 -1.44 2.84; H7 -2.51 -2.17 2.26; H8 -1.52 -1.91 3.75; H9 -2.58 -0.59 3.11; N10 0.01 -2.03 1.52; H11 0.40 -2.55 2.32; Pt(s) -1.39 -0.15 0.06; Pt(s) -0.93 -3.19 0.05; Pt(s) 1.39 -1.46 0.05"}, "run_times": ["a search for a fragment's poses with the learned potential PET-MAD (87 atoms): 605 s on 16 vCPUs (Intel Xeon).", "relaxations with a learned potential, and not DFT (87 atoms): 23 s on one shared H100.", "rev-vdW-DF2 relaxation of a slab, 3 runs (76 to 87 atoms): 85 to 429 s each on 16 vCPUs (Intel Xeon).", "rev-vdW-DF2 single point on a slab, with a search for lower electronic states, 3 runs (76 to 87 atoms): 26 to 482 s each on 16 vCPUs (AMD EPYC).", "r²SCAN+rVV10 single point on a slab, with a search for lower electronic states, 2 runs (76 to 87 atoms): 201 to 349 s each on 16 vCPUs (AMD EPYC).", "optB88-vdW single point on a slab, with a search for lower electronic states, 2 runs (76 to 87 atoms): 93 to 106 s each on 16 vCPUs (AMD EPYC).", "RPBE single point on a slab, with a search for lower electronic states, 2 runs (76 to 87 atoms): 88 to 390 s each on 16 vCPUs (Intel Xeon).", "rev-vdW-DF2 force constants of an adsorbate by finite differences in the DFT code, 2 runs (87 atoms): 2,588 to 3,046 s each on 16 vCPUs (Intel Xeon)."]}